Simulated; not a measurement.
{"formula": "Sr2Sb2O7", "space_group": "Imma", "property": "surface energy and band edges", "of": {"face": "(0 1 1)", "terminations": ["3 O, with O at 0.39 Å beneath it as cut", "O, with 2 O at 0.30 Å beneath it as cut"]}, "method": {"name": "r²SCAN on a slab", "program": "dft"}, "notes": ["The cut breaks 8.3 Sr–O (2.37 to 2.86 Å) and 6.2 Sb–O (1.93 to 1.98 Å) bonds per nm², for the two new faces together.", "The slab's two sides differ, so its energy and stress are their means, and any pair of numbers is in the order of the terminations.", "The slab is bare and stoichiometric. A learned potential (PET-OMat) chose its cut.", "The values leave out spin–orbit coupling.", "The remaining notes are on the crystal's structure and ground state.", "The gap in r²SCAN is typically 20 to 30% too narrow, by our tests."], "caution": "Some of these results are doubtful; see the notes after them.", "values": {"mean_surface_energy_J_per_m2": null, "ionisation_energy_eV": null, "electron_affinity_eV": null}, "structure": {"cell": {"a": 7.483, "b": 10.4, "c": 7.713}, "sites": [["Sr", "4a", 0, 0, 0], ["Sr", "4c", 0.25, 0.25, 0.25], ["Sb", "4b", 0, 0, 0.5], ["Sb", "4d", 0.25, 0.25, 0.75], ["O", "4e", 0, 0.25, 0.8467], ["O", "8h", 0, 0.0913, 0.2819], ["O", "16j", 0.203, 0.1188, 0.5695]], "relaxed_in": "r²SCAN", "starting_structure": "a calculated one from the Materials Project", "slab": {"atoms": 66, "thickness_A": 18.6, "surface_cell": {"a": 7.48, "b": 7.48, "gamma": 119.9}}}, "ground_state": {"method": "r²SCAN", "program": "dft", "energy_above_hull_meV_per_atom": 0, "magnetic_order": "none"}, "notes_on_the_results": {"notes": ["As cut, the slab has an electric field inside, from a polar cut or from charge that passes between its sides, and it wasn't relaxed. Another termination of this face needn't have one. Such a field tilts a slab's levels, and makes its energy depend on its thickness. So its figures are unreliable, and none is given as a value."], "on_the_method": {"known_error": "None applies, since it gives no value."}}, "run_times": {"this_property": ["The learned potential PET-OMat, first guess at the structure, which DFT may not use (22 atoms): 12 s on 4 vCPUs (Intel Xeon).", "The learned potential PET-OMat, screening and relaxations of candidate slabs, 5 runs (at most 128 atoms): from 87 s (1 face) to 7.5 min (13 faces) on 16 vCPUs, summing to 15 min.", "r²SCAN single point, 28 runs: from 15 s (44 atoms, 24 k-points) to 15 min (132 atoms, 40 k-points, cell with vacuum) on 16 vCPUs (AMD EPYC), summing to 67 min.", "r²SCAN single point, 5 runs (22 atoms): from 14 s (36 k-points) to 28 s (108 k-points) on 4 vCPUs (AMD EPYC), summing to 95 s.", "r²SCAN relaxation in a fixed cell, 4 runs (cell with vacuum): from 54 s (66 atoms, 6 k-points, 6 steps) to 3.2 min (132 atoms, 6 k-points, 6 steps) on 16 vCPUs (AMD EPYC), summing to 8.6 min.", "r²SCAN single point with band energies, 2 runs (cell with vacuum): 3.9 min (110 atoms, 12 k-points, bands at 14 k-points) and 6.4 min (132 atoms, 6 k-points, bands at 17 k-points) on 16 vCPUs (AMD EPYC).", "r²SCAN single point with band energies (22 atoms, 3×3×3 k-mesh, bands at 1 k-point): 10 s on 4 vCPUs (AMD EPYC).", "HSE06 single point with band energies (22 atoms, 3×3×3 k-mesh, bands at 2 k-points): 26 s on 16 vCPUs (AMD EPYC).", "HSE06 single point, 2 runs (cell with vacuum): 29 min (88 atoms, 2 k-points) and 2.0 h (66 atoms, 6 k-points) on 16 vCPUs (AMD EPYC).", "Together these used 67 vCPU-hours.", "These runs were for 8 cuts of its faces together."]}}